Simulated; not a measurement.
{"formula": "LiBa2GaO4", "space_group": "P2_1/m", "property": "refractive index and optical absorption", "method": {"name": "r²SCAN by independent particles, moved to HSE06's gap, without excitons, local fields, phonons or spin–orbit coupling", "program": "dft", "known_error": "In our tests on 54 crystals with direct gaps over 1.2 eV, it missed the refractive index measured below the gap by 3% on average, while Abbe numbers were about a quarter too high, and absorption near the edge was often only half the measured."}, "notes": ["The remaining notes are on the crystal's structure and ground state.", "The gap in r²SCAN is typically 20 to 30% too narrow, by our tests."], "values": {"refractive_index_at_long_wavelengths": 1.86, "electronic_permittivity": 3.45, "refractive_index_at_589_nm": 1.89, "refractive_index_at_589_nm_by_polarisation": {"along b": 1.85, "at 37° from a": 1.9, "at 18° from c": 1.92}, "birefringence_at_long_wavelengths": 0.057, "birefringence_at_589_nm": 0.062, "abbe_number": 40, "onset_of_direct_absorption_at_1_per_μm_eV": 5.3, "onset_above_band_gap_eV": 0.13, "onset_of_direct_absorption_at_10_per_μm_eV": 5.97, "direct_absorption_at_589_nm_per_μm": 0, "efficiency_of_an_ideal_solar_cell_0.5_μm_thick_by_direct_absorption_percent": 0.0}, "structure": {"cell": {"a": 6.226, "b": 5.846, "c": 7.249, "beta": 109.75}, "sites": [["Li", "2e", 0.1647, 0.25, 0.3545], ["Ba", "2e", 0.703, 0.25, 0.4193], ["Ba", "2e", 0.767, 0.25, 0.9412], ["Ga", "2e", 0.2135, 0.25, 0.793], ["O", "2e", 0.3857, 0.25, 0.0577], ["O", "2e", 0.3826, 0.25, 0.6196], ["O", "4f", 0.0142, 0.0036, 0.7362]], "relaxed_in": "r²SCAN", "starting_structure": "a guess, made by putting other elements into another crystal's structure, and relaxing or resizing it with learned potentials"}, "ground_state": {"method": "r²SCAN", "program": "dft", "energy_above_hull_meV_per_atom": 0, "magnetic_order": "none"}, "notes_on_the_results": {"notes": ["Every transition is moved up by 0.92 eV, which makes the least direct gap 5.20 eV, as in HSE06. The band gap in HSE06 is 5.17 eV, and without phonons nothing is absorbed between the two.", "The transition across r²SCAN's least direct gap, at Γ, is allowed: its Kane energy 2|p|²/m is 1.63 eV, as a mean over polarisations.", "Some polarisation reaches 1 per μm at 5.22 eV, and at 5.50 eV all of them do, a spread of 0.29 eV. The first polarisation lies along b and the last nearly perpendicular to the ab plane, 90° apart.", "Up to 12 eV, the mean ε₂, smoothed by 0.1 eV, has a peak of 4.9 at 8.3 eV.", "The onsets share the error of HSE06's gap. In our tests on crystals other than halides to which it gave 4 to 6 eV, HSE06 missed 14 measured band gaps by 0.4 eV on average, nearly always too narrow, and 28 edges of absorption by as much, either way."]}, "run_times": {"this_property": ["HSE06 single point with band energies (16 atoms, 24 k-points, bands at 4 k-points): 12 s on 16 vCPUs (AMD EPYC).", "r²SCAN single point with independent-particle optics (16 atoms, 72 k-points, 36-point k-mesh for the optics, 132 bands, k·p interpolation between the k-points): 79 s on 4 vCPUs (Intel Xeon).", "r²SCAN single point with independent-particle optics (16 atoms, 72 k-points, 1 k-point for the optics, 50 empty bands): 35 s on 4 vCPUs (Intel Xeon).", "Together these used 11 vCPU-minutes."]}}